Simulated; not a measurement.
{"formula": "ZrMn4B2", "space_group": "Cmmm", "property": "plasma frequency and Fermi velocity", "method": {"name": "r²SCAN", "program": "The DFT code and BoltzTraP2 26.3.1", "known_error": "In our tests on 28 metals, its plasma frequencies missed the measured ones by 13% in the median and were mostly too high, most of all in the magnets Fe and FeSn, at 1.7 and 2.6 times the measured."}, "notes": ["BoltzTraP2 interpolated the bands from 567 irreducible k-points. The sums over the Fermi surface are at 300 K, without spin–orbit coupling. The plasma frequency is Drude's, unscreened. All electrons are taken to have one mean free path λ, which isn't calculated. Correlations that make electrons heavier are left out.", "These are the figures of the magnetic order that is given, and can change much with that order.", "The remaining notes are on the crystal's structure and ground state.", "r²SCAN can give a metal moments that are too large, or that the real one lacks, and can choose the wrong order."], "structure": {"cell": {"a": 3.403, "b": 13.27, "c": 3.609}, "sites": [["Zr", "2a", 0, 0, 0], ["Mn", "4i", 0, 0.326, 0], ["Mn", "4j", 0, 0.1761, 0.5], ["B", "4j", 0, 0.4325, 0.5]], "relaxed_in": "r²SCAN", "starting_structure": "a calculated one from the Alexandria database"}, "values": {"plasma_frequency_eV": 3.17, "rms_fermi_velocity_1e5_m_per_s": 3.4, "resistivity_times_mean_free_path_1e-16_ohm_m2": 17.9, "lowest_plasma_frequency_eV": 1.64, "highest_plasma_frequency_eV": 4.08, "resistivity_times_mean_free_path_along_best_axis_1e-16_ohm_m2": 10.5, "resistivity_times_mean_free_path_along_worst_axis_1e-16_ohm_m2": 64.9}, "ground_state": {"method": "r²SCAN", "program": "dft", "energy_above_hull_meV_per_atom": 103, "magnetic_order": "antiferromagnetic"}, "notes_on_the_results": {"notes": ["The plasma frequency is 4.08 eV along a, 3.29 along c and 1.64 along b, with a root mean square of 3.17. On their own k-mesh, these sums have 0.39 states per eV and atom at the Fermi level.", "The resistivity times λ is 10.5 × 10⁻¹⁶ Ω m² along a, 17.5 along c and 64.9 along b, with a harmonic mean of 17.9."]}, "run_times": {"this_property": ["r²SCAN single point with band energies, 6 runs (14 atoms, 528 k-points, spin-polarised): from 23 s (bands at 96 k-points) to 57 s (bands at 320 k-points) on 16 vCPUs (AMD EPYC), summing to 3.3 min.", "BoltzTraP2, band interpolation and Boltzmann transport, 3 runs (14 atoms, 20 bands): from 5 s (96 irreducible k-points) to 7 s (567 irreducible k-points) on 4 vCPUs (AMD EPYC), summing to 19 s.", "Together these used 54 vCPU-minutes."]}}